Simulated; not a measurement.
{"film": "amorphous In–Ga–Zn oxide (In:Ga:Zn = 5:1:6)", "defect": "one H in an oxygen vacancy", "method": "Plane-wave PAW DFT in VASP 6.6.1, with the potentials In_d, Ga_d_GW, Zn, O and H, at 450 eV, in a periodic amorphous cell of about 72 metal atoms, made self-consistent at the one k-point (¼, ¼, ¼). Each run begins with a rough one in PBEsol, which in a charged cell gives a BRMIX warning, as it starts from neutral atoms. Every run is a single point at a structure that r²SCAN relaxed in our DFT code, in a cell that a learned potential had quenched. A defect's structure is a minimum from a search about one site. It needn't be the lowest there, nor its charge the stable one. The cell has one defect for about 100 O, and a uniform background cancels any charge. Its O are matched to the perfect film's by the least movement, which also names any vacant site, and a distance from the defect is from the nearest of that site and its H. r²SCAN and LAK are meta-GGAs, and HSE06 is a screened hybrid. A shift is a core electron's binding energy, as XPS sees it, less its element's mean in the perfect cell. An initial-state shift has no hole, and is that of the depth of r²SCAN's 1s level, for the metals too. A shift with the hole comes from the cost in total energy of taking an electron from one atom's O 1s, In 3d, Ga 2p or Zn 2p shell and out of the cell, while the valence electrons relax, without spin, and the atoms and the other core electrons are held. That cost less the 1s level's depth is set against its mean over eight O, or two atoms of that metal, drawn at random from the perfect cell, and the difference is added to the initial-state shift. A defect's cell is aligned with the perfect one on the levels of the half of the atoms that lie furthest from the defect. The atoms described are any hydroxyl's O, the nearest metal to any H on metal and, where electrons are trapped, the nearby metal or pair of metals whose spheres gain most s electrons in r²SCAN. Beside an H, those must also match the metals that hold the electrons in our DFT code. If that leaves no O or no metal, the most changed one is added, which is that within 4 Å whose 1s level the defect moves most, up or down. In, Ga and Zn count as bonded to O within 2.65, 2.35 and 2.5 Å, and to H within 2.45, 2.2 and 2.25, and H to O within 1.3.", "film's_making": "The film is modelled by 7 cubic, periodic and stoichiometric cells of 162 atoms, with no surface and no hydrogen of their own. A learned potential cooled each from a melt, at 10 K/ps from 1,900 to 700 K, at no pressure. 1 more of this film's cells was dropped for beginning to crystallise. r²SCAN relaxed the cells to zero pressure, though a cube keeps a shear stress of about 1 GPa, and aged them: it put a vacancy (neutral, and +2) or a proton at each O, or a hydride beside each metal atom, relaxed, undid that and relaxed again, and kept any form that was over 0.04 eV lower with no O–O or metal–metal bond. A wider search can still find lower ones. A sputtered or ALD film isn't made so, and its structure may differ.", "known_errors": "An initial-state shift can have the wrong sign beside a defect: in our first 450 or so defects, r²SCAN's hole added 0.4 to 1.0 eV at a hydroxyl, and took 0.3 to 1.0 eV from a metal with trapped electrons, 0.2 ± 0.1 from a hydride's metal and 0.1 ± 0.2 from an O beside a vacancy. Beside a charged defect that was alone, with no free carriers, the shifts would be roughly 0.2 eV higher for each positive charge and lower for each negative one, which can be 100% of them, and that isn't added. The few drawn atoms leave the zero of the shifts with a hole unsure by about 0.04 eV, or 8% of a shift of 0.5 eV. In five defects' cells, a cutoff of 600 eV or four k-points moved r²SCAN's shifts by at most 0.01 eV, or 2% of their mean size. Between gases, such shifts were within about 5% of those of PySCF with all electrons, though each metal had only two or three gases. No larger cell was tried, and no second code has repeated a film.", "lab_check": "Against hydroxyls' measured O 1s shifts in eight crystalline hydroxides and oxyhydroxides, r²SCAN's were 14% (0.16 eV) off on average, mostly too small, which passes our bar of 25%. LAK's and HSE06's were 12% off. In amorphous InGaZnO₄, ZnGa₂O₄ and ZnAl₂O₄, seven separations of O 1s from a metal's line, less the same in that metal's own oxide, were 92% (0.23 eV) off in r²SCAN, which misses that bar, though the sources themselves scatter by 0.1 to 0.3 eV. The shifts of metal–metal bonds in GaSe and InSe had the right sign and were 33% too small, but are too few for a test. No shift at a vacancy or a hydride was checked.", "series": "XPS shifts: single H atoms in oxygen vacancies in amorphous In–Ga–Zn oxide (In:Ga:Zn = 5:1:6)", "cell": {"name": "cell 5, site 76", "atoms_with_no_defect": "In30 Ga6 Zn36 O90", "side_Å": 12.78, "film's_density_g/cm³": 6.14}, "charge": "−1", "hydrogen_is": "H on metal", "metals_about_the_vacant_site_in_the_perfect_film": "Zn4", "atoms_within_4_Å_of_the_defect_or_described_below,_by_their_numbers_in_this_cell,_xyz_in_Å": "the vacant site: 0.15 -0.32 -0.28; H 161: 0.00 0.00 0.00; Zn 65: -0.37 1.38 -0.95; Zn 54: -1.33 -0.89 0.63; Zn 51: 1.84 -0.34 0.91; Zn 37: 0.65 -1.55 -1.97; O 79: 1.78 -2.01 -0.42; O 152: -0.73 -0.45 -2.87; O 95: 1.44 1.40 2.06; O 115: -0.58 -2.14 1.87; O 74: -0.74 2.85 0.40; O 81: -2.55 -1.54 -0.78; O 145: -2.84 0.28 1.02; O 114: 1.02 2.04 -2.12; O 98: 3.27 0.28 -0.37; O 124: -2.18 1.73 -1.64; Zn 50: -2.08 1.98 1.59; O 143: 2.08 -0.63 -3.03; O 137: -0.55 -3.09 -2.23; Ga 35: -2.05 -1.76 -2.54; O 94: 2.03 -1.16 2.74; Zn 66: 1.38 -3.86 0.00; In 9: 1.24 3.34 1.25; Ga 30: 0.43 -1.78 3.37; In 7: 3.55 -1.45 -1.72; Zn 67: 0.44 1.06 3.73; In 18: -3.77 0.40 -1.06; In 20: 2.87 2.53 -1.09; O 156: -1.44 1.57 3.36; Zn 58: 1.14 1.06 -3.88", "about_this_form": ["In r²SCAN this form's highest filled level lies over the conduction edge or within 0.3 eV of it, so in a larger cell the band may take its electrons.", "Its H is bonded as at charge +1, and metals nearby trap the two further electrons. Except in Ga-rich films with no In, such forms nearly always lie over their site's form at +1 in HSE06, even with the Fermi level at the conduction edge."], "atoms": [{"line": "O 1s of atom 94", "is": "the most changed O within 4 Å", "neighbours_(and_how_many_O_each_metal_has)": "Ga at 1.84 Å (4 O), Zn at 2.01 Å (4 O), In at 2.11 Å (5 O)", "from_the_defect_Å": 3.6, "in_the_perfect_film": "Ga at 1.90 Å (4 O), Zn at 2.07 Å (4 O), Zn at 2.19 Å (4 O), In at 2.28 Å (5 O)", "moved_from_there_Å": 0.64, "initial-state_shift_in_r²SCAN_eV": 0.14, "of_which_the_change_from_the_perfect_film_eV": -0.75, "shift_with_the_hole_eV": {"r²SCAN": 0.22, "LAK": 0.25, "HSE06": 0.25}}, {"line": "Zn 2p of atom 65", "is": "the nearest metal to an H on metal", "neighbours": "O at 1.93, 1.97 and 2.04 Å; H at 1.71 Å; nearest metal Zn at 2.93 Å", "from_the_defect_Å": 1.71, "in_the_perfect_film": "O at 1.91, 1.95, 1.99 and 2.04 Å; nearest metal In at 3.04 Å", "moved_from_there_Å": 0.18, "initial-state_shift_in_r²SCAN_eV": 0.55, "of_which_the_change_from_the_perfect_film_eV": 0.72, "shift_with_the_hole_eV": {"r²SCAN": 0.14, "LAK": 0.13, "HSE06": 0.11}}, {"line": "In 3d of atom 20", "is": "a metal with a share of the trapped electrons", "neighbours": "O at 2.08, 2.17, 2.23 and 2.39 Å; nearest metal In at 2.96 Å", "from_the_defect_Å": 3.98, "in_the_perfect_film": "O at 2.07, 2.16, 2.16, 2.26, 2.28 and 2.32 Å; nearest metal Zn at 2.90 Å", "moved_from_there_Å": 0.4, "s_electrons_gained_in_r²SCAN": 0.17, "initial-state_shift_in_r²SCAN_eV": -0.19, "of_which_the_change_from_the_perfect_film_eV": -0.09, "shift_with_the_hole_eV": {"r²SCAN": -0.96, "LAK": -1.02, "HSE06": -1.07}}], "other_atoms_within_4_Å": {"columns": "the atom (and its neighbours), its distance from the defect in Å, its initial-state shift in r²SCAN, and the change in that from the perfect film, in eV", "rows": ["Zn 54 (3 O and 1 H, was 4 O) 1.73 0.86 0.81", "Zn 51 (4 O and 1 H, was 4 O) 2.07 0.51 0.08", "Zn 37 (4 O) 2.15 0.15 0.45", "O 79 (InZn3, was In2Zn2) 2.36 0.04 0.17", "O 152 (InGaZn) 2.74 -0.32 -0.18", "O 95 (InZn3, was In2Zn2) 2.88 -0.33 -0.60", "O 115 (InGaZn) 2.91 0.44 0.00", "O 74 (In2Zn2) 2.97 -0.13 -0.29", "O 81 (InGaZn2) 3.01 0.35 -0.10", "O 145 (InZn3) 3.03 0.06 -0.16", "O 114 (In2Zn2) 3.12 -0.06 -0.20", "O 98 (In2Zn2, was In3Zn) 3.18 -0.09 0.28", "O 124 (In3Zn) 3.23 -0.10 -0.25", "Zn 50 (4 O) 3.28 -0.04 -0.23", "O 143 (InGaZn2) 3.38 -0.19 -0.06", "O 137 (InGaZn2, was InZn3) 3.46 -0.36 0.26", "Ga 35 (5 O, was 4 O) 3.46 -0.31 -0.13", "Zn 66 (4 O, was 5 O) 3.76 0.20 0.16", "In 9 (5 O) 3.78 -0.08 -0.51", "Ga 30 (4 O) 3.84 0.19 -0.21", "In 7 (6 O) 3.86 -0.16 0.42", "Zn 67 (4 O) 3.90 0.12 -0.77", "In 18 (6 O) 3.94 0.17 -0.27", "O 156 (InZn3) 3.98 0.11 -0.30", "Zn 58 (5 O) 3.99 -0.46 -0.19"]}, "initial-state_shifts_in_r²SCAN_of_the_cell's_89_O": {"mean_change_from_the_perfect_film_of_the_14_within_4_Å_eV": -0.16, "greatest_eV": {"here": 0.89, "at_the_same_sites_in_the_perfect_film": 0.97}, "number_over_+0.8_eV": {"here": 3, "at_the_same_sites_in_the_perfect_film": 3}}, "rough_addition_to_the_shifts_beside_the_defect_if_it_were_alone,_with_no_background_or_free_carriers,_as_a_point_charge_in_the_film's_calculated_static_permittivity_eV": -0.2, "mean_seconds_for_one_hole_on_16_vCPUs,_with_the_last_two_starting_from_r²SCAN's_orbitals": {"the start in PBEsol": 246, "r²SCAN": 410, "LAK": 536, "HSE06": 2584}, "run_times": ["r²SCAN ground state, with core levels and field gradients, in VASP, 2 runs (162 atoms): 504 to 647 s each on 16 vCPUs (Intel Xeon).", "single points with a core hole in r²SCAN, then LAK, then HSE06, in VASP, 3 runs (162 atoms): 3,280 to 4,447 s each on 16 vCPUs (AMD EPYC, Intel Xeon).", "LAK ground state, with core levels and field gradients, in VASP (162 atoms): 673 s on 16 vCPUs (Intel Xeon).", "HSE06 ground state, with core levels and field gradients, in VASP (162 atoms): 2,955 s on 16 vCPUs (Intel Xeon)."]}